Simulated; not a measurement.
{"formula": "ErCu3Fe4O12", "space_group": "Im-3", "property": "relaxed structure and formation energy", "method": {"name": "r²SCAN+U (U = 2.5 eV on Fe)", "program": "our DFT code", "known_error": "On oxides and halides with a U in our tests, it missed measured formation enthalpies by 0.03 eV per atom and volumes by 1% on average. Its competing phases and elements may have used any of our builds. Put on one zero, their energies agreed within 0.13 meV per atom in nine of ten, but about one magnetic run in fifty ended in another state."}, "notes": ["A learned potential took the relaxation's first steps, and DFT finished it. No distortion of lower symmetry was looked for, except any that an order of spins or orbitals brings, so the crystal may be unstable against one.", "The hull is built from a list of measured and predicted phases of these elements, in the same method. Most of those were relaxed by a learned potential and then loosely by DFT, which in a few left the potential's cell as it was.", "The energies of the metals with a U, and of O₂, F₂ and Cl₂, each have a shift that is fitted to measured formation enthalpies.", "The measured crystal that matches it was made under high pressure, and may be only metastable at normal pressure.", "Our list of phases has no other structure of this formula, so none was compared.", "Er is calculated as trivalent, with its 4f electrons held in the core, so their moment and levels are left out. Its PAW file is pslibrary's, regenerated with an added f projector that was set by agreement with VASP.", "Holding 4f in the core leaves false steps in formation energy from one lanthanide to the next. In our tests against measurement, and relative to La₂O₃, the sesquioxides in plain r²SCAN are bound too weakly by 0.4 eV for each Pr, 0.25 for Nd and 0.1 for Sm, and too strongly by up to 0.1 for Tb to Er and 0.2 for Tm. Gd's and Lu's, with 4f in the valence, are 0.15 and 0.2 too weak on that scale. The steps are smaller in alloys. The energy above the hull mostly cancels these steps. r²SCAN binds monovalent Cu in oxides too weakly against divalent Cu and the metal, by about 0.1 eV for each Cu atom in our test against measurement. So it makes Cu₂O unstable against CuO and Cu, though the real one is stable. A frozen 4f shell overstates the lanthanides' contraction. In our r²SCAN tests against measured cells, insulators' volumes were typically 2% too large with Pr or Nd and 1 to 2% too small with Dy to Tm, against 0.5% too large with Y, La or Lu.", "Its gap is called direct or indirect in the zone of the magnetic cell, which is twice as large as the crystal's primitive cell and folds its bands.", "In our tests on oxides, the gap in r²SCAN with a U missed measured ones by 0.5 eV on average, and was about as often too wide as too narrow.", "r²SCAN+U can choose the wrong magnetic order, or give one to a crystal that really has none."], "values": {"formation_energy_eV_per_atom": -1.616, "energy_above_hull_meV_per_atom": 33, "band_gap_eV": 0.95, "gap_is_direct": true, "least_direct_gap_eV": 0.95, "density_g_per_cm3": 6.46, "volume_Å3_per_atom": 9.94, "magnetic_order_without_4f_moments": "antiferromagnetic", "kind_of_order_is_decided_in_this_method": true, "net_moment_without_4f_moments_μB_per_formula_unit": 0.0, "dimensions_of_bonding": 3, "is_polar": false, "nearest_neighbours_Å": {"Cu–O": 1.86, "Fe–O": 1.99, "Er–O": 2.56}, "neighbours": {"Er": "12 O at 2.56 Å [ErO₁₂ icosahedron]", "Cu": "4 O at 1.86 Å [CuO₄ square, angles 81 to 99°]", "Fe": "6 O at 1.99 Å [FeO₆ octahedron]", "O": "1 Cu at 1.86 Å, 2 Fe at 1.99 Å and 1 Er at 2.56 Å"}, "shortest_distances_of_other_pairs_Å": {"Er–Fe": 3.18, "Cu–Fe": 3.18, "Er–Cu": 3.68, "Cu–Cu": 3.68, "Fe–Fe": 3.68}, "lowest_mixture_of_other_formulas": [{"formula": "Fe2O3", "space_group": "R-3c", "share_of_atoms": 0.5, "formation_energy_eV_per_atom": -1.703, "structure_is_from": "the Materials Project"}, {"formula": "ErCu2O4", "space_group": "C2/c", "share_of_atoms": 0.35, "formation_energy_eV_per_atom": -2.028, "structure_is_from": "the Materials Project"}, {"formula": "Cu3O4", "space_group": "P2_1/c", "share_of_atoms": 0.117, "formation_energy_eV_per_atom": -0.753, "structure_is_by_analogy": true}, {"formula": "O2", "share_of_atoms": 0.033}], "energy_above_that_mixture_meV_per_atom": 33}, "measured": ["Measured at 300 K: a = 7.310 Å (Yamada et al., Inorganic Chemistry, 2013; COD 4336931). That crystal was made under high pressure. The relaxed volume is 1.8% larger. In the measured cell, the relaxed fractional coordinates put every atom within 0.09 Å of its measured place. One Cu atom's 4 nearest O in the measured crystal lie at a mean of 1.93 Å, and in the relaxed one the same atoms lie at a mean of 1.86 Å. Either the calculation or the measurement may be at fault, since published coordinates are often much less sure than the cell.", "Measured: volume 9.77 Å³/atom (300 K, diffraction)."], "structure": {"cell": {"a": 7.353}, "sites": [["Er", "2a", 0, 0, 0], ["Cu", "6b", 0, 0.5, 0.5], ["Fe", "8c", 0.25, 0.25, 0.25], ["O", "24g", 0, 0.1643, 0.3075]], "relaxed_in": "r²SCAN+U (U = 2.5 eV on Fe)", "before_relaxation": {"source": "a measured one from the Crystallography Open Database", "space_group": "Im-3", "cell": {"a": 7.31}, "sites": [["Er", "2a", 0, 0, 0], ["Cu", "6b", 0, 0.5, 0.5], ["Fe", "8c", 0.25, 0.25, 0.25], ["O", "24g", 0, 0.1746, 0.3014]]}}, "notes_on_the_results": {"notes": ["Through its 12 O, Er shares faces with 8 Fe, and edges with 6 Cu. Through its 4 O, Cu shares edges with 2 Er, and corners with 8 Fe. Through its 6 O, Fe shares faces with 2 Er, and corners with 6 Cu and 6 Fe (Fe–O–Fe 135°).", "The formation energy is relative to hcp Er (taken without spin, though weak 5d moments would lower that metal by about 20 meV per atom in r²SCAN with 4f frozen), fcc Cu, Fe's fitted energy and O₂'s fitted energy.", "The relaxed crystal is itself among the listed phases, one from the Materials Project, and the Materials Project or the COD lists a sample in its space group.", "Occupations of the d shells' natural orbitals, out of 1 for each spin, with U = 2.5 eV on Fe: Fe, majority 1.00, 0.99 × 2, 0.98 × 2 and minority 0.28 × 2, 0.11, 0.09 × 2."]}, "run_times": {"relaxation_and_ground_state": ["Our DFT code, r²SCAN+U single point, 6 runs (20 atoms): from 10 s (6×6×6 k-mesh, light settings) to 18 s (4×4×4 k-mesh, spin-polarised) on 4 vCPUs (AMD EPYC), summing to 92 s.", "Our DFT code, r²SCAN+U single point, 8 runs (spin-polarised): from 14 s (20 atoms, 8×8×8 k-mesh) to 72 s (40 atoms, 108 k-points, light settings) on 16 vCPUs (AMD EPYC), summing to 4.9 min.", "Our DFT code, r²SCAN+U search for the lowest filling of the orbitals (20 atoms, 3×3×3 k-mesh, spin-polarised, light settings): 38 s on 4 vCPUs (AMD EPYC).", "Our DFT code, r²SCAN+U relaxation, 2 runs (spin-polarised): 17 s (20 atoms, 6×6×6 k-mesh, 4 steps) and 25 s (40 atoms, 54 k-points, 5 steps) on 16 vCPUs (AMD EPYC).", "Our DFT code, r²SCAN+U single point with band energies, 2 runs (40 atoms, 5×5×5 k-mesh, spin-polarised): 24 s (bands at 9 k-points) and 26 s (bands at 17 k-points) on 16 vCPUs (AMD EPYC).", "Together these used 1.9 vCPU-hours."]}}